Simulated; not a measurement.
{"formula": "Co3Pt5", "space_group": "Cmmm", "property": "magnetic ground state among collinear orders", "method": {"name": "r²SCAN", "program": "dft", "known_error": "On metals of V to Ni other than oxides and halides in our tests, it told rightly whether a magnet has a net moment or is an antiferromagnet in 82 of 96, made strong magnets' net moments 14% too large on average, and gave moments to 13 of 22 that have no magnetic order. Its competing phases and elements may have used one too. Put on one zero, their energies agreed within 0.13 meV per atom in nine of ten, but about one magnetic run in fifty ended in another state."}, "notes": ["The moments are spins alone, and a site's is that within a sphere whose radius is about 0.4 of its atom's shortest bond.", "A label such as Co1 counts that element's sites, in the structure's order.", "The values with spin–orbit coupling rest on a further run, with no atom moved and the spins started along c. All the others leave it out.", "Moments that are too large can reverse the polarisation's sign, as they do in iron.", "r²SCAN puts the magnetic metals Cr, Fe and Co too low in energy beside many of their compounds, so one that has been made can seem unstable, most of all where that element is among its competing phases.", "In our tests r²SCAN made most magnetic metals' net moments too large, a few by over half. A weak moment can be several times too large, and even a large one may not be real."], "caution": "Some of these results are doubtful; see the notes after them.", "values": {"magnetic_order": "ferromagnetic", "kind_of_order_is_decided_in_this_method": true, "net_moment_μB_per_formula_unit": 8.22, "magnetisation_T": 0.85, "site_moments_μB": {"Co1": 2.24, "Co2": 2.24, "Pt1": 0.37, "Pt2": 0.36, "Pt3": 0.4}, "spin_polarisation_at_fermi_level_percent": -42, "with_spin_orbit": {"sizes_of_spin_moments_μB": {"Co": 2.25, "Pt": 0.4}, "net_spin_moment_μB_per_formula_unit": 8.34}, "without_it_on_the_same_k_points": {"sizes_of_spin_moments_μB": {"Co": 2.25, "Pt": 0.39}, "net_spin_moment_μB_per_formula_unit": 8.34}, "list_of_orders": [{"order": "parallel spins", "energy_meV_per_magnetic_atom": 0}, {"order": "spins opposed in none of the Co1–Co2 pairs at 2.71 Å, half of the Co2–Co2 pairs at 3.81 Å and none of the Co1–Co1 pairs at 3.81 Å", "energy_meV_per_magnetic_atom": 14.9}, {"order": "spins opposed in none of the Co1–Co2 pairs at 2.71 Å, 1/4 of the Co2–Co2 pairs at 3.81 Å and none of the Co1–Co1 pairs at 3.81 Å", "energy_meV_per_magnetic_atom": 22}, {"order": "spins opposed in all of the Co1–Co2 pairs at 2.71 Å, half of the Co2–Co2 pairs at 3.81 Å and none of the Co1–Co1 pairs at 3.81 Å", "energy_meV_per_magnetic_atom": 77}]}, "structure": {"cell": {"a": 7.619, "b": 7.713, "c": 3.814}, "sites": [["Co", "2a", 0, 0, 0], ["Co", "4j", 0, 0.25, 0.5], ["Pt", "2b", 0.5, 0, 0], ["Pt", "4e", 0.25, 0.25, 0], ["Pt", "4h", 0.2369, 0, 0.5]], "relaxed_in": "r²SCAN", "starting_structure": "a calculated one, made by putting other elements into a structure from the Materials Project or the Crystallography Open Database and relaxing it with the learned potential PET-OMat"}, "ground_state": {"method": "r²SCAN", "program": "dft", "energy_above_hull_meV_per_atom": 16}, "notes_on_the_results": {"notes": ["By their coarse meshes of k-points, the list's energies can be several meV off.", "The polarisation is averaged over about 0.1 eV, and is negative since it favours the minority spin.", "Another structure of this formula, one from Alexandria in space group P4/mmm, lies 16 meV per atom below the crystal.", "This is the lowest state found from 16 collinear starts. The list's distances and energies, per Co, are from rougher runs with fewer k-points, on the structure relaxed from parallel spins. With the two compared states relaxed and with the full k-points, the best other state lies 10.6 meV per Co higher. The list leaves out further states, from +31 up.", "Spin–orbit coupling takes the ground state's density of states at the Fermi level from 0.62 to 0.81 per eV per atom. So large a change may come from a sharp peak, and is then unreliable."]}}